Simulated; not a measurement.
{"formula": "SrCo2GeAs", "space_group": "I4mm", "property": "Bader charges", "method": {"name": "r²SCAN, with Bader's analysis of the density", "program": "our DFT code", "known_error": "In our tests on over 100 crystals, our DFT code's and VASP's mean charges of an element differed by 0.01 e in the median, and by about 0.3 e at most, in perchlorates, where our DFT code's match a calculation with all the electrons."}, "notes": ["A Bader charge is not an oxidation state: in a salt it's usually smaller, and in an alloy it also counts how the atoms share the space.", "Our own script averages the atoms' charges, and gives any maximum of the density on a bond between two like atoms of a non-metal or metalloid to those atoms.", "Electrons between the atoms, as in an electride, count as an atom's unless the density has a maximum there.", "The remaining notes are on the crystal's structure and ground state.", "r²SCAN puts the magnetic metals Cr, Fe and Co too low in energy beside many of their compounds, so one that has been made can seem unstable, most of all where that element is among its competing phases.", "r²SCAN can give a metal moments that are too large, or that the real one lacks, and can choose the wrong order."], "caution": "The crystal's structure or ground state is in some doubt; see the notes after the results.", "structure": {"cell": {"a": 4.044, "c": 10.887}, "sites": [["Sr", "2a", 0, 0, 0], ["Co", "4b", 0, 0.5, 0.2473], ["Ge", "2a", 0, 0, 0.3531], ["As", "2a", 0, 0, 0.6417]], "relaxed_in": "r²SCAN", "starting_structure": "a calculated one from the Open Quantum Materials Database"}, "values": {"mean_charges_e": {"Sr": 1.4, "Co": -0.06, "Ge": -0.48, "As": -0.8}, "mean_basin_volumes_Å3": {"Sr": 17.9, "Co": 13.9, "Ge": 20.9, "As": 22.4}}, "ground_state": {"method": "r²SCAN", "program": "our DFT code", "energy_above_hull_meV_per_atom": 80, "magnetic_order": "antiferromagnetic"}, "notes_on_the_results": {"notes": ["The remaining notes are on the crystal's structure and ground state.", "In its magnetic order, a distortion strains the crystal by up to 1.4%, which is averaged out in the structure that is given."]}, "run_times": {"this_property": ["Our DFT code, r²SCAN single point with Bader charges (10 atoms, 576 k-points, spin-polarised): 81 s on 16 vCPUs (AMD EPYC)."]}}